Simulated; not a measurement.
{"formula": "EuPd3S4", "space_group": "Pm-3n", "property": "plasma frequency and Fermi velocity", "method": {"name": "r²SCAN", "program": "The DFT code and BoltzTraP2 26.3.1", "known_error": "In our tests on 28 metals, its plasma frequencies missed the measured ones by 13% in the median and were mostly too high, most of all in the magnets Fe and FeSn, at 1.7 and 2.6 times the measured."}, "notes": ["BoltzTraP2 interpolated the bands from 1120 irreducible k-points. The sums over the Fermi surface are at 300 K, without spin–orbit coupling. The plasma frequency is Drude's, unscreened. All electrons are taken to have one mean free path λ, which isn't calculated. Correlations that make electrons heavier are left out.", "These are the figures of the magnetic order that is given, and can change much with that order.", "The remaining notes are on the crystal's structure and ground state.", "r²SCAN puts Eu's filled 4f levels too high, which narrows the gap of a compound of divalent Eu or closes it, and its volume can be 5% too small.", "r²SCAN can choose the wrong magnetic order in a metal."], "values": {"plasma_frequency_eV": 2.08, "rms_fermi_velocity_1e5_m_per_s": 2.15, "resistivity_times_mean_free_path_1e-16_ohm_m2": 32.5, "spin_polarisation_of_current_percent": -17}, "structure": {"cell": {"a": 6.708}, "sites": [["Eu", "2a", 0, 0, 0], ["Pd", "6c", 0.25, 0, 0.5], ["S", "8e", 0.25, 0.25, 0.25]], "relaxed_in": "r²SCAN", "starting_structure": "a calculated one from the Materials Project"}, "ground_state": {"method": "r²SCAN", "program": "dft", "energy_above_hull_meV_per_atom": 0, "magnetic_order": "ferromagnetic"}, "notes_on_the_results": {"notes": ["The mean plasma frequency is 1.34 eV for the majority spin and 1.59 eV for the minority spin, which add in squares. In these sums the two spins have 0.56 and 0.12 states per eV and atom, with root-mean-square velocities of 1.52 and 3.96 × 10⁵ m/s. With one relaxation time, the current's spin polarisation is 17%, in favour of the minority spin."]}, "run_times": {"this_property": ["r²SCAN single point with band energies, 21 runs (16 atoms, 432 k-points, spin-polarised): from 20 s (bands at 40 k-points) to 71 s (bands at 280 k-points) on 16 vCPUs (AMD EPYC), summing to 15 min.", "BoltzTraP2, band interpolation and Boltzmann transport, 6 runs (16 atoms, 18 bands): from 7 s (19 irreducible k-points) to 25 s (1,120 irreducible k-points) on 4 vCPUs (AMD EPYC), summing to 68 s.", "Together these used 4.0 vCPU-hours."]}}